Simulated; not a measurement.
{"layers_of": "SiH3", "formula": "SiH3", "series": "Only the coverage changes.", "face": "ZrSi₂(021)", "about": "Part of a network of reactions for the thermal atomic layer deposition of ZrSi2 on itself. The slab was cut from the crystal at rev-vdW-DF2's lattice (a = 3.698, b = 14.789, c = 3.674 Å), and is 8.9 Å thick, with its lowest 56% of atoms held and Si outermost. In rev-vdW-DF2 it had the lowest surface energy, by only 2.8%, of 36 endings of 9 low-index faces that aren't polar, each in its smallest cell, at chemical potentials midway between those of the film's equilibria with its two neighbouring solids. In rev-vdW-DF2's tests of this slab with Cl, CO and an adatom, a finer k-mesh than the energies' moved an energy of adsorption by up to 0.02 eV (1.3%), a wider cell (where the site was the same) by 0.03 eV (2.3%), and more held layers by 0.10 eV (7.1%), where the percentages are of those energies' mean size. By rev-vdW-DF2's static energies this ending would take up more Si even at the film's Si-poor limit, so a lone fragment here binds to a face that would probably be partly covered.", "method": "Plane-wave PAW DFT in our DFT code. rev-vdW-DF2 made the structures and vibrations, from starts that learned potentials proposed, and r²SCAN+rVV10, optB88-vdW and RPBE are single points on those structures. optB88-vdW is close kin to rev-vdW-DF2, so their agreement shows little. RPBE has no dispersion, so it binds large fragments too weakly, to the slab and to each other. A star marks what is adsorbed. Energies are electronic, with no zero-point energy unless they say so. PET-MAD ran with D3 dispersion. The slab is Zr18Si36, with its lowest 30 atoms held, in a cell of 0.92 nm² by 25 Å, with a dipole correction. Its k-mesh is 2×2 shifted for structures and 3×3 for energies, which are extrapolated from a Gaussian smearing of 0.2 eV. Each energy had a search for lower electronic states. rev-vdW-DF2's also tested for a magnet, and the other methods have spin only where it found one. Each layer is the lowest that was found with every copy whole and touching the slab, and with no atom of the slab over about 1.8 Å from its site. It has to repeat with the cell, so an order that doesn't fit is missed. Copies may not come within bonding distance, of about 1.25 single bonds, except by metal, Si or B atoms, or as bare P. Nothing here tests a layer against breaking up, or against a compound of the film.", "known_errors": ["Against 9 binding energies of H, O and small molecules on Ru, Rh and Ir, derived from measurements, the mean absolute error was 0.33 eV (29% of the mean size) in rev-vdW-DF2, 0.49 (43%) in r²SCAN+rVV10, 0.33 (29%) in optB88-vdW and 0.29 (25%) in RPBE. In rev-vdW-DF2, all of them were too strong. RPBE's error is mostly that of NH₃ and two alkanes, which it binds too weakly or not at all. In rev-vdW-DF2, 7 differences between them of over 0.2 eV (0.61 on average) were 25% off, and 100% had the right sign. So rev-vdW-DF2 missed our pass mark (0.2 eV and 25%, with differences under 50% off and 85% right in sign). Trends between faces are barely tested. No measured case had a halogen, a precursor or a large ligand, or was on Mo or a compound.", "Against the 7 densest layers seen in vacuum on Ru and Rh, the mean absolute error was 0.10 of a layer (17% of the mean size) in rev-vdW-DF2, 0.14 (23%) in r²SCAN+rVV10, 0.10 (17%) in optB88-vdW and 0.08 (14%) in RPBE. Ours end where one more molecule binds by under 30 kT, partly at assumed temperatures, and Cl's and Br's were 56% and 31% too dense in rev-vdW-DF2, though slow sticking may limit the measured ones. Against 2 measured falls of binding with coverage on Ru, the mean absolute error was 0.18 eV (41% of the mean size) in rev-vdW-DF2, 0.15 (34%) in r²SCAN+rVV10, 0.18 (40%) in optB88-vdW and 0.07 (16%) in RPBE. So rev-vdW-DF2 met our pass mark (20% in the layers, and 0.2 eV and 50% in the falls). No measured case was of a large ligand, or on Mo or a compound.", "For 42 random fragments and faces, a search twice as long from another seed differed by 0.010 eV a copy on average over 216 counts (4% of their mean change with coverage), and 0.24 at worst, where no atom of the slab had moved by over 0.8 Å. Where one had, it was 0.037 eV a copy on average over 69 counts (11% of their mean change with coverage), and 0.23 at worst.", "In 54 random cases with no spin in the narrower cells, VASP's r²SCAN+rVV10 gave the changes in a copy's mean energy with coverage within 0.011 eV of this program's on average (2.4% of their mean size), and 0.05 eV at worst."], "search": "At each count the learned potential PET-MAD began 64 to 96 relaxations, of ordered and random arrangements and of changes to the lowest. Another learned potential also ranked the lowest, with short anneals. DFT relaxed up to 4 of each count, and a lower one may exist.", "reaction": "SiH4(g) → SiH3* + 0.5 H2(g)", "how_to_read": "A further copy's energy is the mean for those added since the row before. Structures have z from the clean slab's highest atom, and leave out H. Distances between copies leave out H. Only the last listed copy vibrates, with everything else still, and it needn't be a typical one.", "clean_face_in_rev-vdW-DF2": {"sides_Å": [[9.95, 0.0], [-3.76, 9.21]], "repeats_of_its_smallest_cell": 3, "work_function_eV": 4.95, "highest_atoms_Å": "Si 7.22 1.83 -2.34; Si -0.66 4.90 -2.34; Si 1.40 7.97 -2.34; Si 4.32 6.01 -1.93; Si -3.57 9.08 -1.93; Si 2.26 2.94 -1.93; Zr 6.62 4.46 -1.29; Zr -1.27 7.53 -1.29; Zr 4.56 1.40 -1.29; Zr -0.40 2.49 -1.06; Zr 1.67 5.56 -1.06; Zr 3.73 8.63 -1.06; Si 3.88 4.08 -0.41; Si 5.93 7.15 -0.41; Si 1.81 1.01 -0.41; Si 7.02 1.96 0.00; Si -0.86 5.03 0.00; Si 1.20 8.10 0.00"}, "layers": [{"copies": 1, "per_nm²": 1.1, "each_further_copy_eV": {"rev-vdW-DF2": -1.14, "r²SCAN+rVV10": -1.24, "optB88-vdW": -1.09, "RPBE": -0.65, "range": "0.59 eV, 57% of their mean size (0.15 eV without RPBE)", "signs": "agree"}, "in_rev-vdW-DF2": {"copies_by_their_bonds": {"H to 1 Zr; Si to 1 Si and 1 Zr": 1}, "bonds_to_the_slab_Å": {"H–Zr": "2.16", "Si–Si": "2.32", "Si–Zr": "3.00"}, "mean_bader_charge_e": -0.16, "work_function_eV": 4.66, "largest_move_of_a_slab_atom_Å": 0.19, "the_last_copy's_wavenumbers_cm-1": "86 160 283 299 449 559 794 870 1085 1767 2151 2169", "structure_Å": "Si 3.00 4.67 1.46"}}, {"copies": 2, "per_nm²": 2.2, "each_further_copy_eV": {"rev-vdW-DF2": -1.03, "r²SCAN+rVV10": -1.1, "optB88-vdW": -0.97, "RPBE": -0.48, "range": "0.62 eV, 69% of their mean size (0.13 eV without RPBE)", "signs": "agree"}, "mean_of_all_copies_eV": {"rev-vdW-DF2": -1.08, "r²SCAN+rVV10": -1.17, "optB88-vdW": -1.03, "RPBE": -0.57}, "in_rev-vdW-DF2": {"copies_by_their_bonds": {"H to 1 Zr; Si to 1 Si and 1 Zr": 2}, "bonds_to_the_slab_Å": {"H–Zr": "2.17", "Si–Si": "2.33", "Si–Zr": "3.00"}, "to_the_nearest_other_copy_Å": "4.23", "mean_bader_charge_e": -0.18, "work_function_eV": 4.41, "largest_move_of_a_slab_atom_Å": 0.2, "the_last_copy's_wavenumbers_cm-1": "129 156 281 296 446 553 784 875 1079 1756 2157 2174", "structure_Å": "Si 5.22 7.95 1.45; Si 2.86 4.44 1.45"}}, {"copies": 3, "per_nm²": 3.3, "each_further_copy_eV": {"rev-vdW-DF2": -0.58, "r²SCAN+rVV10": -0.59, "optB88-vdW": -0.53, "RPBE": -0.02, "range": "0.57 eV, 133% of their mean size (0.06 eV without RPBE)", "signs": "too near zero to tell"}, "mean_of_all_copies_eV": {"rev-vdW-DF2": -0.92, "r²SCAN+rVV10": -0.98, "optB88-vdW": -0.86, "RPBE": -0.39}, "in_rev-vdW-DF2": {"copies_by_their_bonds": {"H to 1 Zr; Si to 1 Si and 1 Zr": 3}, "bonds_to_the_slab_Å": {"H–Zr": "2.12 to 2.16", "Si–Si": "2.30 to 2.32", "Si–Zr": "2.99 to 3.03"}, "to_the_nearest_other_copy_Å": "4.23 to 4.34", "mean_bader_charge_e": -0.19, "work_function_eV": 4.32, "largest_move_of_a_slab_atom_Å": 0.21, "the_last_copy's_wavenumbers_cm-1": "101 150 302 393 470 564 746 871 1097 1724 2098 2127", "structure_Å": "Si 5.21 7.95 1.43; Si 2.87 4.42 1.44; Si 4.47 0.39 1.62"}}, {"copies": 4, "per_nm²": 4.4, "each_further_copy_eV": {"rev-vdW-DF2": -0.62, "r²SCAN+rVV10": -0.66, "optB88-vdW": -0.57, "RPBE": 0.01, "range": "0.67 eV, 144% of their mean size (0.09 eV without RPBE)", "signs": "too near zero to tell"}, "mean_of_all_copies_eV": {"rev-vdW-DF2": -0.84, "r²SCAN+rVV10": -0.9, "optB88-vdW": -0.79, "RPBE": -0.29}, "in_rev-vdW-DF2": {"copies_by_their_bonds": {"H to 1 Zr; Si to 1 Si and 1 Zr": 4}, "bonds_to_the_slab_Å": {"H–Zr": "2.11 to 2.18", "Si–Si": "2.30 to 2.33", "Si–Zr": "2.99 to 3.05"}, "to_the_nearest_other_copy_Å": "3.92 to 4.24", "mean_bader_charge_e": -0.19, "work_function_eV": 4.23, "largest_move_of_a_slab_atom_Å": 0.23, "the_last_copy's_wavenumbers_cm-1": "127 158 303 428 475 589 740 883 1117 1653 2092 2128", "structure_Å": "Si 2.88 4.41 1.43; Si -0.33 8.09 1.61; Si 5.21 7.96 1.43; Si 7.49 4.78 1.58"}}, {"copies": 5, "per_nm²": 5.5, "each_further_copy_eV": {"rev-vdW-DF2": -0.58, "r²SCAN+rVV10": -0.61, "optB88-vdW": -0.5, "RPBE": 0.17, "range": "0.78 eV, 168% of their mean size (0.11 eV without RPBE)", "signs": "differ, but only by RPBE's"}, "mean_of_all_copies_eV": {"rev-vdW-DF2": -0.79, "r²SCAN+rVV10": -0.84, "optB88-vdW": -0.73, "RPBE": -0.2}, "in_rev-vdW-DF2": {"copies_by_their_bonds": {"H to 1 Zr; Si to 1 Si and 1 Zr": 5}, "bonds_to_the_slab_Å": {"H–Zr": "2.10 to 2.17", "Si–Si": "2.29 to 2.32", "Si–Zr": "2.99 to 3.02"}, "to_the_nearest_other_copy_Å": "3.66 to 3.88", "mean_bader_charge_e": -0.21, "work_function_eV": 4.16, "largest_move_of_a_slab_atom_Å": 0.22, "the_last_copy's_wavenumbers_cm-1": "140 168 313 461 486 607 759 880 1110 1669 2103 2122", "structure_Å": "Si -0.36 7.97 1.58; Si 2.89 4.45 1.42; Si 5.50 1.76 1.57; Si 5.22 7.95 1.41; Si 7.54 4.85 1.58"}}, {"copies": 6, "per_nm²": 6.6, "each_further_copy_eV": {"rev-vdW-DF2": -0.33, "r²SCAN+rVV10": -0.4, "optB88-vdW": -0.24, "RPBE": 0.45, "range": "0.85 eV, 239% of their mean size (0.16 eV without RPBE)", "signs": "differ, but only by RPBE's"}, "mean_of_all_copies_eV": {"rev-vdW-DF2": -0.71, "r²SCAN+rVV10": -0.77, "optB88-vdW": -0.65, "RPBE": -0.09}, "in_rev-vdW-DF2": {"copies_by_their_bonds": {"H to 1 Zr; Si to 1 Si and 1 Zr": 6}, "bonds_to_the_slab_Å": {"H–Zr": "2.12 to 2.18", "Si–Si": "2.29 to 2.31", "Si–Zr": "2.98 to 3.02"}, "to_the_nearest_other_copy_Å": "3.70", "mean_bader_charge_e": -0.24, "work_function_eV": 4.03, "largest_move_of_a_slab_atom_Å": 0.23, "the_last_copy's_wavenumbers_cm-1": "161 195 302 353 435 525 748 905 1050 1768 2142 2240", "structure_Å": "Si -0.31 7.86 1.58; Si 2.83 4.39 1.38; Si 5.51 1.72 1.58; Si 4.89 7.46 1.38; Si 7.58 4.79 1.58; Si 10.71 1.32 1.38"}}, {"copies": 7, "per_nm²": 7.6, "each_further_copy_eV": {"rev-vdW-DF2": 0.98, "r²SCAN+rVV10": 1.06, "optB88-vdW": 1.03, "RPBE": 1.56, "range": "0.58 eV, 50% of their mean size (0.08 eV without RPBE)", "signs": "agree"}, "mean_of_all_copies_eV": {"rev-vdW-DF2": -0.47, "r²SCAN+rVV10": -0.51, "optB88-vdW": -0.41, "RPBE": 0.15}, "in_rev-vdW-DF2": {"copies_by_their_bonds": {"H to 1 Zr; Si to 1 Si and 1 Zr": 6, "Si to 1 Si": 1}, "bonds_to_the_slab_Å": {"H–Zr": "2.03 to 2.15", "Si–Si": "2.29 to 2.57", "Si–Zr": "2.81 to 3.02"}, "to_the_nearest_other_copy_Å": "2.80 to 3.60", "contacts_of_bonding_length_between_copies": {"Si–Si": 1}, "mean_bader_charge_e": -0.22, "work_function_eV": 4.16, "largest_move_of_a_slab_atom_Å": 0.43, "the_last_copy_is_bonded": "H to 1 Zr; Si to 1 Si and 1 Zr", "the_last_copy's_wavenumbers_cm-1": "168 189 319 370 434 591 739 897 1095 1760 2171 2226", "structure_Å": "Si 1.78 7.69 2.87; Si 0.71 1.40 1.39; Si 4.95 7.46 1.33; Si 5.48 1.88 1.56; Si 7.53 4.76 1.56; Si -0.64 7.94 1.49; Si 2.90 4.29 1.34"}}, {"copies": 8, "per_nm²": 8.7, "each_further_copy_eV": {"rev-vdW-DF2": 1.02, "r²SCAN+rVV10": 1.08, "optB88-vdW": 1.08, "RPBE": 1.65, "range": "0.63 eV, 52% of their mean size (0.06 eV without RPBE)", "signs": "agree"}, "mean_of_all_copies_eV": {"rev-vdW-DF2": -0.29, "r²SCAN+rVV10": -0.31, "optB88-vdW": -0.22, "RPBE": 0.34}, "in_rev-vdW-DF2": {"copies_by_their_bonds": {"H to 1 Zr; Si to 1 Si and 1 Zr": 6, "Si to 1 Si": 2}, "bonds_to_the_slab_Å": {"H–Zr": "2.02 to 2.12", "Si–Si": "2.29 to 2.60", "Si–Zr": "2.79 to 2.98"}, "to_the_nearest_other_copy_Å": "2.73 to 3.47", "contacts_of_bonding_length_between_copies": {"Si–Si": 2}, "mean_bader_charge_e": -0.21, "work_function_eV": 4.23, "largest_move_of_a_slab_atom_Å": 0.42, "the_last_copy_is_bonded": "Si to 1 Si", "the_last_copy's_wavenumbers_cm-1": "146 160 199 387 470 472 831 917 920 2105 2128 2168", "structure_Å": "Si 1.60 7.45 2.86; Si 0.79 1.39 1.34; Si 4.98 7.41 1.31; Si 5.21 1.84 1.52; Si 7.44 4.98 1.52; Si -0.69 7.95 1.46; Si 2.88 4.32 1.34; Si 7.70 1.71 2.86"}}, {"copies": 9, "per_nm²": 9.8, "each_further_copy_eV": {"rev-vdW-DF2": 1.49, "r²SCAN+rVV10": 1.55, "optB88-vdW": 1.58, "RPBE": 2.25, "range": "0.76 eV, 44% of their mean size (0.09 eV without RPBE)", "signs": "agree"}, "mean_of_all_copies_eV": {"rev-vdW-DF2": -0.09, "r²SCAN+rVV10": -0.1, "optB88-vdW": -0.02, "RPBE": 0.55}, "in_rev-vdW-DF2": {"copies_by_their_bonds": {"H to 1 Zr; Si to 1 Si and 1 Zr": 6, "Si to 1 Si": 3}, "bonds_to_the_slab_Å": {"H–Zr": "2.01 to 2.08", "Si–Si": "2.30 to 2.53", "Si–Zr": "2.77 to 2.95"}, "to_the_nearest_other_copy_Å": "2.81 to 3.27", "contacts_of_bonding_length_between_copies": {"Si–Si": 3}, "mean_bader_charge_e": -0.19, "work_function_eV": 4.24, "largest_move_of_a_slab_atom_Å": 0.41, "the_last_copy_is_bonded": "Si to 1 Si", "the_last_copy's_wavenumbers_cm-1": "165 184 217 368 451 466 812 877 946 2110 2140 2246", "structure_Å": "Si 1.67 7.47 2.81; Si 0.84 1.26 1.30; Si 4.96 7.40 1.30; Si 5.09 1.91 1.48; Si 7.15 4.98 1.47; Si -0.73 8.05 1.47; Si 2.90 4.33 1.30; Si -0.40 4.40 2.81; Si 7.49 1.33 2.81"}}], "denser_layers": "With 10 copies PET-MAD's relaxations left no such layer: a copy broke up (58 starts); a copy rose out of contact with the slab (6 starts). DFT didn't try that count. So the last row is where the search ended, and a real layer may saturate before or after it.", "lower_structures": ["In rev-vdW-DF2, with 8 in the cell, a start in which a copy rose out of contact with the slab ended 1.07 eV a cell lower, so that layer is at best metastable.", "In rev-vdW-DF2, with 9 in the cell, a start in which a copy broke up ended 0.84 eV a cell lower, so that layer is at best metastable."], "whether_the_methods_agree_on_further_copies": {"margin_eV": 0.05, "on_each_member's_sign": {"agree": 5, "disagree": 2, "too_close_to_tell": 2}, "on_each_pair's_order": {"agree": 32, "disagree": 0, "too_close_to_tell": 4}}, "run_times": ["a search for a fragment's layers with the learned potential PET-MAD (102 atoms): 3,611 s on 16 vCPUs (Intel Xeon).", "anneals by molecular dynamics, and relaxations with a learned potential, and not DFT, 9 runs (58 to 90 atoms): 79 to 146 s each on one shared H100.", "relaxations with a learned potential, and not DFT, 9 runs (58 to 90 atoms): 1 to 2 s each on one shared H100.", "rev-vdW-DF2 relaxation of a slab in our DFT code, 37 runs (54 to 90 atoms): 18 to 254 s each on 16 vCPUs (AMD EPYC, Intel Xeon).", "rev-vdW-DF2 single point on a slab in our DFT code, with a search for lower electronic states, 11 runs (54 to 90 atoms): 11 to 465 s each on 16 vCPUs (AMD EPYC, Intel Xeon).", "r²SCAN+rVV10 single point on a slab in our DFT code, with a search for lower electronic states, 10 runs (54 to 90 atoms): 58 to 182 s each on 16 vCPUs (AMD EPYC, Intel Xeon).", "optB88-vdW single point on a slab in our DFT code, with a search for lower electronic states, 10 runs (54 to 90 atoms): 23 to 88 s each on 16 vCPUs (AMD EPYC, Intel Xeon).", "RPBE single point on a slab in our DFT code, with a search for lower electronic states, 10 runs (54 to 90 atoms): 16 to 63 s each on 16 vCPUs (AMD EPYC, Intel Xeon).", "rev-vdW-DF2 force constants of an adsorbate by finite differences in our DFT code, 9 runs (58 to 90 atoms): 147 to 545 s each on 16 vCPUs (AMD EPYC, Intel Xeon)."]}